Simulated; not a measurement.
{"series": "cyclo[C(C(CH)(CH3))CHCHC(CH3)CHCH]*, on the clean faces of conductors", "what_changes": "the face", "about": "These values are gathered from the members' own records, and the series may have further members that aren't given here. A pair of members is compared in the methods that have both. The methods disagree on it if two put it in opposite orders, each by more than any stated margin, and it's otherwise too close to tell if one is within that margin. Signs are counted likewise. A percentage is null where the mean size is within the margin. Agreement between methods doesn't show that they're right.", "quantities": [{"quantity": "the energy of 10 CH4(g) → cyclo[C(C(CH)(CH3))CHCHC(CH3)CHCH]* + 14.5 H2(g), in eV", "methods_and_checks": ["Plane-wave PAW DFT. rev-vdW-DF2 made the structures and vibrations, from starts that learned potentials proposed, and r²SCAN+rVV10, optB88-vdW and RPBE are single points on those structures. optB88-vdW is close kin to rev-vdW-DF2, so their agreement shows little, and RPBE has no dispersion, so it binds large fragments too weakly. A star marks what is adsorbed. Each fragment is alone in its cell on a clean face, where a film that grows is crowded and rough. Energies are electronic, with no zero-point energy unless they say so. Against 9 binding energies of H, O and small molecules on Ru, Rh and Ir, derived from measurements, the mean absolute error was 0.33 eV (29% of the mean size) in rev-vdW-DF2, 0.49 (43%) in r²SCAN+rVV10, 0.33 (29%) in optB88-vdW and 0.29 (25%) in RPBE. In rev-vdW-DF2, all of them were too strong. RPBE's error is mostly that of NH₃ and two alkanes, which it binds too weakly or not at all. In rev-vdW-DF2, 7 differences between them of over 0.2 eV (0.61 on average) were 25% off, and 100% had the right sign. So rev-vdW-DF2 missed our pass mark (0.2 eV and 25%, with differences under 50% off and 85% right in sign). Trends between faces are barely tested. No measured case had a halogen, a precursor or a large ligand, or was on Mo or a compound."], "members": [{"member": "Ru(0001)", "rev-vdW-DF2": 6.37, "r²SCAN+rVV10": 7.24, "optB88-vdW": 6.62, "RPBE": 10.4}, {"member": "Ru(10-11)", "rev-vdW-DF2": 6.24, "r²SCAN+rVV10": 7.15, "optB88-vdW": 6.37, "RPBE": 10.06}], "agreement": {"margin": 0.05, "all methods but RPBE": {"on_each_member's_sign": {"agree": 2, "disagree": 0}, "on_each_pair's_order": {"agree": 1, "disagree": 0}}, "all methods": {"on_each_member's_sign": {"agree": 2, "disagree": 0}, "on_each_pair's_order": {"agree": 1, "disagree": 0}}, "r²SCAN+rVV10 against rev-vdW-DF2": {"on_each_member's_sign": {"agree": 2, "disagree": 0}, "on_each_pair's_order": {"agree": 1, "disagree": 0}, "mean_difference": 0.89, "mean_absolute_difference_as_percent_of_the_mean_size": 14.1, "mean_absolute_difference_in_changes_between_members_as_percent_of_their_mean_size": 30.8}, "optB88-vdW against rev-vdW-DF2": {"on_each_member's_sign": {"agree": 2, "disagree": 0}, "on_each_pair's_order": {"agree": 1, "disagree": 0}, "mean_difference": 0.19, "mean_absolute_difference_as_percent_of_the_mean_size": 3.0, "mean_absolute_difference_in_changes_between_members_as_percent_of_their_mean_size": 92.3}, "RPBE against rev-vdW-DF2": {"on_each_member's_sign": {"agree": 2, "disagree": 0}, "on_each_pair's_order": {"agree": 1, "disagree": 0}, "mean_difference": 3.93, "mean_absolute_difference_as_percent_of_the_mean_size": 62.3, "mean_absolute_difference_in_changes_between_members_as_percent_of_their_mean_size": 161.5}}}]}